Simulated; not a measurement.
{"formula": "Ca2Ir4SnGe3", "space_group": "P-4m2", "property": "Mössbauer parameters", "of": {"nucleus": "119Sn"}, "method": {"name": "r²SCAN", "program": "dft", "known_error": "In our tests its isomer shifts missed 27 measured ones by 0.12 mm/s on average, and its splittings were typically a quarter off, and too large for tin(II)."}, "notes": ["The parameters are for atoms at rest. Velocities are for the γ ray of 23.87 keV. The splitting has the sign of eQVzz, for the excited level's tabulated quadrupole moment Q of −132 mb (Stone, IAEA, INDC(NDS)-0833, 2021).", "The isomer shift is against CaSnO₃ or SnO₂, from the density at the nucleus by a straight line that is fitted to the measured shifts of 27 sites. How well it ranks similar crystals hasn't been tested.", "Spin–orbit coupling is left out, which can move the gradients at and beside Ir and Sn. In our tests it moved some heavy elements' by next to nothing, and Bi's in Bi₂Se₃ by over half."], "values": {"sites": {"Sn": {"isomer_shift_mm_per_s": 1.53, "quadrupole_splitting_mm_per_s": 0.91, "Vzz_1e21_V_per_m2": -11.0, "asymmetry": 0, "Vzz_axis": "along c"}}}, "structure": {"cell": {"a": 4.227, "c": 10.482}, "sites": [["Ca", "2g", 0, 0.5, 0.2386], ["Ir", "1a", 0, 0, 0], ["Ir", "1b", 0.5, 0.5, 0], ["Ir", "2g", 0, 0.5, 0.6417], ["Sn", "1c", 0.5, 0.5, 0.5], ["Ge", "1d", 0, 0, 0.5], ["Ge", "2g", 0, 0.5, 0.8756]], "relaxed_in": "r²SCAN", "starting_structure": "a calculated one from the Alexandria database"}, "ground_state": {"method": "r²SCAN", "program": "dft", "energy_above_hull_meV_per_atom": 47, "magnetic_order": "none"}, "notes_on_the_results": {"notes": ["By Löwdin's projections, Sn's valence shell holds 1.32 s and 2.64 p electrons, of which the p orbital along the axis of Vzz holds 1.01 electrons, and the two across it 0.81 each on average. These counts move charge from anions to cations, so they compare only between sites with like neighbours, and to about 0.03 electron. In our tests such counts followed large changes of a gradient, but not always those of about 10%. In a few test crystals an s electron was worth about +3.6 mm/s of shift, and a p electron −0.4."]}, "run_times": {"this_property": ["r²SCAN single point with electric field gradients (10 atoms, 2,250 k-points): 31 s on 16 vCPUs (AMD EPYC).", "r²SCAN single point with electric field gradients (10 atoms, 968 k-points): 52 s on 4 vCPUs (AMD EPYC).", "r²SCAN single point (10 atoms, 486 k-points): 46 s on 4 vCPUs (AMD EPYC).", "Together these used 15 vCPU-minutes."]}}